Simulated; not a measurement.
{"formula": "AgInP2Se6", "space_group": "P-31c", "property": "point defect", "of": {"defect": "S on Se's site"}, "method": {"name": "HSE06 supercell at one k-point, with the atoms held where r²SCAN+rVV10 left them after a search in PBEsol, and corrected for its size", "program": "VASP 6.6.1, with our DFT code for the band gap and the permittivities, and pydefect 0.10.1 for the correction", "known_error": "This sort of defect wasn't checked systematically, but donors' levels deeper than 0.1 eV were 0.3 eV from measured ones on average, and anion vacancies' 0.5 eV; it binds localised holes less deeply than our study in r²SCAN, by up to 2 eV in the widest gaps."}, "notes": ["Charges from +2 to −2 were calculated, in a supercell of 60 atoms whose images lie 11.2 Å apart. There, at one mean-value k-point, away from Γ, VASP relaxed 15 defect structures with PBEsol, and then, with r²SCAN+rVV10, the best at each charge that the defect held. A relaxation stops, often at its first step in the second functional, once it is predicted to gain under 4 meV more in the first or 8 meV in the second, and that gain is counted. One that runs out of steps may have up to 50 meV left. The size correction (after Kumagai and Oba) uses a static permittivity of 6.7 to 16.1 by axis.", "An electron that might trap itself beside it wasn't sought. Only the nearest neighbours are listed, so longer bonds may be left out.", "The remaining notes are on the crystal's structure and ground state.", "r²SCAN+rVV10 puts Cu's and Ag's filled d levels too high, so such a compound's gap is typically 0.6 to 1.1 eV too narrow, and can close."], "structure": {"cell": {"a": 6.492, "c": 13.416}, "sites": [["Ag", "2c", "1/3", "2/3", 0.25], ["In", "2a", 0, 0, 0.25], ["P", "4f", "1/3", "2/3", 0.6656], ["Se", "12i", 0.0159, 0.3373, 0.6183]], "relaxed_in": "r²SCAN+rVV10", "starting_structure": "a measured one from the Crystallography Open Database"}, "values": {"host_band_gap_eV": 1.45, "stable_charges": [0], "transition_levels": []}, "ground_state": {"method": "r²SCAN+rVV10", "program": "our DFT code", "energy_above_hull_meV_per_atom": 0, "magnetic_order": "none"}, "notes_on_the_results": {"notes": ["VASP then ran HSE06 on two of the defect's structures and on the perfect cell, with the atoms held. Those are the states that were stable in r²SCAN or might become so, and the hybrid hasn't tested any other charge. The valence-band top is the perfect cell's highest level, moved by r²SCAN's step from its k-point to the true top, and the gap of 1.4 eV is HSE06's by our DFT code.", "The defect is neutral at every Fermi level, with no level found in the gap. No positive state was found to be stable in the gap. No negative state was found to be stable in the gap.", "Counting from the valence-band top, the study from r²SCAN+rVV10's energies, in the same gap, has (+1/0) at 0.10 eV. That study's energy at a charge of +1 isn't plain r²SCAN's, whose self-interaction tends to spread a carrier. The trapped hole's energy is taken from its orbital, as calculated in the same structure without that carrier.", "At a charge of 0, it has 1 P at 2.02 Å, where Se had 1 P at 2.19 Å.", "In HSE06 some of the charge is in a band at a charge of +1, so that state is left out."]}, "run_times": {"this_property": ["Our DFT code, r²SCAN single point, 2 runs (20 atoms): 15 s (32 k-points) and 25 s (108 k-points) on 4 vCPUs (AMD EPYC).", "Our DFT code, r²SCAN single point with band energies, 5 runs (20 atoms, 75 k-points): from 8 s (bands at 15 k-points) to 16 s (bands at 55 k-points) on 16 vCPUs (AMD EPYC), summing to 51 s.", "Our DFT code, HSE06 single point with band energies (20 atoms, 48 k-points, bands at 2 k-points): 2.8 min on 32 vCPUs (AMD EPYC).", "Our DFT code, HSE06 single point (20 atoms, 48 k-points): 3.5 min on 16 vCPUs (AMD EPYC).", "Our DFT code, r²SCAN single point with band energies (20 atoms, 48 k-points, bands at 4 k-points): 24 s on 4 vCPUs (AMD EPYC).", "Our DFT code, r²SCAN DFPT Γ-point phonons, permittivity and Born charges with their ground state (20 atoms, 75 k-points, further k-points of its own for the field's response): 3.4 min on 16 vCPUs (AMD EPYC).", "pydefect, finite-size charge corrections, 26 runs: 2 to 5 s each on 4 vCPUs (AMD EPYC), summing to 75 s.", "Its runs, timed or not, include those on the perfect crystal, and the semilocal search for the defect's structures."]}}